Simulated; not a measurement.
{"formula": "Pd5PtSb2", "space_group": "Pbam", "property": "orbital make-up of the electronic states", "method": {"name": "r²SCAN, with Löwdin's projections of the states", "program": "our DFT code", "known_error": "In our tests on 61 crystals, our DFT code and VASP agreed within 0.05 eV on a centre and 1 point on a share nine times in ten, but another choice of orbitals often changes a share by 10 to 60% of itself, and typically moves a centre by 0.1 eV, or by 0.3 for an early metal's d and 0.7 for a metal's p."}, "notes": ["Our DFT code projects the states on free atoms' orbitals, made orthogonal by Löwdin's method, and our own script averages over energy, so counts and shares are approximate.", "A shell's centre is the mean energy of the middle 80% of its filled states, over all its element's atoms, and its marks are the means around their 10% and 90% points. Its count includes its share of the bonds, so a formally empty shell has one too.", "Energies are from the Fermi level, and states are counted down to −12 eV, or −17 for Sb 5s and Sb 5p. A shell may have gaps between its marks, so its centre is a mean and needn't be a level. Weight in a distant band can pull a mark far out, and the centre too.", "Densities of states are of both spins, and are converged to about 5%, except beside narrow peaks and in dips. Those at the Fermi level are averaged over about 0.1 eV, so beside a steep edge they take in its tail.", "The rest of the states lies in shells that aren't named, such as most elements' outer s, or in no orbital, as between the atoms. Most metals' empty p shells aren't projected on, so their neighbours' counts and shares take in part of that weight.", "These states are calculated without spin–orbit coupling, which would split Pt 5d and Sb 5p."], "values": {"filled_shells": {"Pd 4d": {"electrons_per_atom": 9.4, "centre_eV": -3.14, "lower_mark_eV": -5.3, "upper_mark_eV": -1.4}, "Pt 5d": {"electrons_per_atom": 9.1, "centre_eV": -3.47, "lower_mark_eV": -5.7, "upper_mark_eV": -1.3}, "Sb 5s": {"electrons_per_atom": 1.6, "centre_eV": -10.23, "lower_mark_eV": -11.9, "upper_mark_eV": -2.1}, "Sb 5p": {"electrons_per_atom": 3.1, "centre_eV": -5.18, "lower_mark_eV": -7.0, "upper_mark_eV": -1.4}}, "states_at_the_fermi_level_per_eV_per_atom": 0.81, "mean_states_per_eV_per_atom_in_ranges_from_the_fermi_level": {"−1.5 to 0 eV": 0.57, "−0.3 to 0 eV": 0.55, "0 to 0.3 eV": 0.8, "0 to 1.5 eV": 0.47}, "shares_at_the_fermi_level_percent": {"Pd 4d": 50, "Sb 5p": 29, "Pt 5d": 9, "Sb 5s": 2, "the rest": 10}, "states_at_the_fermi_level_per_eV_per_atom_of_its_element": {"Pd 4d": 0.65, "Pt 5d": 0.59, "Sb 5s": 0.059, "Sb 5p": 0.94}}, "structure": {"cell": {"a": 5.692, "b": 11.382, "c": 4.029}, "sites": [["Pd", "2a", 0, 0, 0], ["Pd", "4g", -0.0009, 0.2506, 0], ["Pd", "4h", 0.246, 0.1265, 0.5], ["Pt", "2c", 0, 0.5, 0], ["Sb", "4h", 0.2461, 0.3757, 0.5]], "relaxed_in": "r²SCAN", "starting_structure": "a calculated one from the Alexandria database"}, "ground_state": {"method": "r²SCAN", "program": "our DFT code", "energy_above_hull_meV_per_atom": 83, "magnetic_order": "none"}, "notes_on_the_results": {"notes": ["Within 1.5 eV of the Fermi level the density of states, per eV and atom and averaged over about 0.1 eV, is highest (1.11) at the lower end of that range. Within 1.5 eV of the Fermi level it is lowest (0.27) at +1.40 eV."]}, "run_times": {"this_property": ["Our DFT code, r²SCAN single point with density of states (16 atoms, 162 k-points, 1,152-point k-mesh for the density of states): 1.7 min on 16 vCPUs (Intel Xeon)."]}}